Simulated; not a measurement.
{"formula": "Na3Cd2SbO6", "space_group": "C2/m", "property": "relaxed structure and formation energy", "method": {"name": "r²SCAN", "program": "dft", "known_error": "On oxides and halides in our tests, it missed measured formation enthalpies by 0.07 eV per atom and volumes by 1% on average. Its competing phases and elements may have used any of our builds. Put on one zero, their energies agreed within 0.13 meV per atom in nine of ten, but about one magnetic run in fifty ended in another state."}, "notes": ["A learned potential took the relaxation's first steps, and DFT finished it. No distortion of lower symmetry was looked for, except any that an order of spins or orbitals brings, so the crystal may be unstable against one.", "The values with spin–orbit coupling rest on a further run, with no atom moved. All the others leave it out.", "The hull is built from a list of measured and predicted phases of these elements, in the same method. Most of those were relaxed by a learned potential and then loosely by DFT, which in a few left the potential's cell as it was.", "A label such as Na1 counts that element's sites, in the structure's order.", "The formation energy is relative to bcc Na, hcp Cd, rhombohedral Sb and O₂ molecules.", "Our list of phases has no other structure of this formula, so none was compared.", "The gap of an oxide of Zn, Cd, In or tetravalent Sn in r²SCAN is often half the real one."], "values": {"formation_energy_eV_per_atom": -1.673, "energy_above_hull_meV_per_atom": 0, "cohesive_energy_eV_per_atom": 3.75, "band_gap_eV": 2.18, "gap_is_direct": false, "least_direct_gap_eV": 2.3, "density_g_per_cm3": 5.64, "volume_Å3_per_atom": 12.56, "magnetic_order": "none", "formation_energy_with_spin_orbit_eV_per_atom": -1.668, "band_gap_with_spin_orbit_eV": 2.18, "least_direct_gap_with_spin_orbit_eV": 2.29, "dimensions_of_bonding": 3, "is_polar": false, "nearest_neighbours_Å": {"Sb–O": 2.01, "Cd–O": 2.31, "Na–O": 2.35}, "neighbours": {"Na1": "6 O (4 at 2.35 and 2 at 2.67 Å) [NaO₆ octahedron, uneven bonds, angles 76 to 104°]", "Na2": "6 O (2 at 2.37, 2 at 2.38 and 2 at 2.59 Å) [NaO₆ octahedron, angles 74 to 98°]", "Cd": "6 O (2 at 2.31, 2 at 2.32 and 2 at 2.35 Å) [CdO₆ octahedron, angles 75 to 98°]", "Sb": "6 O (2 at 2.01 and 4 at 2.03 Å) [SbO₆ octahedron]", "O1": "1 Sb at 2.01 Å, 2 Cd at 2.31 Å and 3 Na (2 at 2.38 and 1 at 2.67 Å)", "O2": "1 Sb at 2.03 Å, 2 Cd at 2.32 and 2.35 Å and 3 Na (1 at 2.35, 1 at 2.37 and 1 at 2.59 Å)"}, "shortest_distances_of_other_pairs_Å": {"Na–Na": 3.25, "Cd–Sb": 3.27, "Cd–Cd": 3.27, "Na–Cd": 3.28, "Na–Sb": 3.28}, "lowest_mixture_of_other_formulas": [{"formula": "Na3SbO4", "space_group": "P2/c", "share_of_atoms": 0.667, "formation_energy_eV_per_atom": -1.829, "structure_is_from": "the Materials Project"}, {"formula": "CdO", "space_group": "Fm-3m", "share_of_atoms": 0.333, "formation_energy_eV_per_atom": -1.257, "structure_is_from": "the Materials Project"}], "energy_above_that_mixture_meV_per_atom": -34}, "structure": {"cell": {"a": 5.693, "b": 9.811, "c": 5.739, "beta": 109.93}, "sites": [["Na", "2a", 0, 0, 0], ["Na", "4g", 0, 0.3312, 0], ["Cd", "4h", 0, 0.1667, 0.5], ["Sb", "2d", 0, 0.5, 0.5], ["O", "4i", 0.2793, 0, 0.7095], ["O", "8j", 0.2183, 0.3532, 0.7171]], "relaxed_in": "r²SCAN", "before_relaxation": {"source": "a calculated one, made by putting other elements into a structure from the Materials Project or the Crystallography Open Database and relaxing it with the learned potential PET-OMat", "space_group": "C2/m", "cell": {"a": 5.772, "b": 9.958, "c": 5.84, "beta": 109.74}, "sites": [["Na", "2a", 0, 0, 0], ["Na", "4g", 0, 0.333, 0], ["Cd", "4h", 0, 0.1668, 0.5], ["Sb", "2d", 0, 0.5, 0.5], ["O", "4i", 0.2791, 0, 0.709], ["O", "8j", 0.2172, 0.3536, 0.7169]]}}, "notes_on_the_results": {"notes": ["Through its 6 O, each Na shares edges with 6 Na, 4 Cd and 2 Sb, and corners with 4 Cd and 2 Sb. Through its 6 O, Cd shares edges with 6 Na, 3 Cd and 3 Sb, and corners with 6 Na. Through its 6 O, Sb shares edges with 6 Na and 6 Cd, and corners with 6 Na.", "The relaxed crystal is itself among the listed phases, one from OQMD.", "No moments survive from a start with parallel spins.", "The band gap is indirect, from a point near k = (0.3, 0, 0.39) to Γ. The least direct gap lies at Γ. Here k is in the reciprocal axes of the conventional cell."]}, "run_times": {"relaxation_and_ground_state": ["r²SCAN single point, 3 runs (12 atoms): from 4 s (36 k-points) to 32 s (256 k-points) on 4 vCPUs (Intel Xeon), summing to 58 s.", "r²SCAN relaxation (12 atoms, 63 k-points, 6 steps): 39 s on 4 vCPUs (AMD EPYC 7571).", "r²SCAN single point with band energies, 2 runs (12 atoms, 63 k-points): 5 s (bands at 15 k-points) and 10 s (bands at 136 k-points) on 4 vCPUs.", "r²SCAN+SOC single point with band energies (12 atoms, 36 k-points, bands at 13 k-points): 17 s on 4 vCPUs (Intel Xeon 6975P-C).", "Together these used 8.6 vCPU-minutes."]}}